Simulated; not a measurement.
{"formula": "TaNbO5", "space_group": "P2_1/c", "property": "spin–orbit splittings at the band edges", "method": {"name": "r²SCAN with spin–orbit coupling", "program": "dft", "known_error": "In our tests on 11 semiconductors with no atom heavier than tellurium, r²SCAN's split-off energies were typically 5% under the measured ones (in Carrier and Wei, arXiv:cond-mat/0403409), while its gaps are usually too narrow, and its spin splittings have had only one test against measurement (Sakano et al., arXiv:1205.3005)."}, "notes": ["The bands, and so the gap, were made self-consistent with spin–orbit coupling, with no atom moved.", "The crystal has an inversion, which with time reversal keeps every level twofold, so no band's spins are split.", "The remaining notes are on the crystal's structure and ground state.", "Another structure of this formula, one from our own calculations in space group P-1, lies 86 meV per atom below the crystal.", "In a wide-gap oxide of Ti, V, Nb, Ta, Mo or W, the gap in r²SCAN is typically 0 to 15% below the measured edge of absorption, by our tests."], "structure": {"cell": {"a": 14.183, "b": 5.681, "c": 14.202, "beta": 120.06}, "sites": [["Ta", "4e", 0.1554, 0.2386, 0.0942], ["Ta", "4e", 0.3451, 0.7371, 0.939], ["Nb", "4e", 0.0554, 0.7433, 0.2032], ["Nb", "4e", 0.4451, 0.2425, 0.1478], ["O", "4e", 0.0054, 0.0227, 0.2433], ["O", "4e", 0.0767, 0.2439, 0.4438], ["O", "4e", 0.116, 0.0175, 0.6518], ["O", "4e", 0.1247, 0.5392, 0.6378], ["O", "4e", 0.1962, 0.7527, 0.3404], ["O", "4e", 0.3037, 0.2442, 0.6427], ["O", "4e", 0.383, 0.5199, 0.5362], ["O", "4e", 0.379, 0.0417, 0.5128], ["O", "4e", 0.422, 0.7368, 0.3658], ["O", "4e", 0.4955, 0.521, 0.2378]], "relaxed_in": "r²SCAN", "starting_structure": "a calculated one from the Materials Project"}, "values": {"r²SCAN_gap_without_the_coupling_eV": 3.13, "r²SCAN_gap_with_the_coupling_eV": 3.1, "valence_top_at": "Γ", "conduction_bottom_at": "Γ", "valence_spin_splitting_meV": 0, "valence_spin_splitting_coefficient_α_eV_Å": 0, "conduction_spin_splitting_meV": 0, "conduction_spin_splitting_coefficient_α_eV_Å": 0}, "ground_state": {"method": "r²SCAN", "program": "dft", "energy_above_hull_meV_per_atom": 89, "magnetic_order": "none"}, "notes_on_the_results": {"notes": ["Without the coupling, neither edge is a threefold level that lies clear of the other bands, so no split-off energy is given."]}, "run_times": {"this_property": ["r²SCAN+SOC single point with band energies (56 atoms, 12 k-points, with a search for the band edges over many further k-points): 68 s on 16 vCPUs (AMD EPYC)."]}}